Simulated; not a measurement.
{"material": "ScRu on BeTe(001)", "family": "metallic compounds on III–V and II–VI semiconductors", "design": {"semiconductor": "BeTe", "face": "(001)", "contact": "ScRu"}, "name": "ScRu on BeTe(001)", "semiconductor": "BeTe", "semiconductor_face": "(001)", "contact": "ScRu", "contact_structure": "relaxed from COD 1523180", "contact_space_group": "Pm-3m", "spin": "none, so any magnetic order is left out", "terminating_element": null, "segregated_element": null, "method": "Periodic cells of alternating semiconductor and contact, each with two interfaces and its own orientation of the contact, which takes the strain. The learned potential PET-MAD chose each cell's endings and arrangement. Our DFT code then relaxed all but the semiconductor's middle in r²SCAN (PAW, 480 eV). A barrier joins r²SCAN's Fermi level to the bulk's HSE06 band edges through the electrostatic potential in that middle, with spin–orbit coupling in the valence edge. It and the interface energy are means of the cell's two interfaces. The interface energy is against the bulk semiconductor and the strained contact, whose strain energy is the learned potential's, at the chemical potentials given, which are in the middle of any range that is left free, and against the pure element for any added atoms. That with no reservoir has each cell at the potentials that favour it least, of those that the two crystals allow. A relaxation has settled once its forces are under 0.12 eV/Å and the next step promises under 0.03 eV, or once they are under 0.35 eV/Å and two steps have gained under 0.03 eV.", "check_against_measurements": {"summary": "This method failed its comparison with measurements on such contacts. Against 47 published barriers of cleanly laid contacts on III–V crystals, nearly all pure metals and two on an antimony-covered face, it was 0.30 eV off (root mean square), and 0.19 eV too low on average. The difference between two contacts on one crystal was 0.22 eV off, which is worse than the 0.17 eV of predicting none, though the difference between two semiconductors under one metal did beat that. These compounds, the ordered alloys and interface energies are unchecked. So these values are this method's, and aren't known to be a real contact's.", "properties": {}}, "notes": ["every interface is clean and at 0 K; the search lets the outer 3 to 4 Å of each crystal mix, which for a reactive metal can take up most or all of the contact, as that may be only 11 Å thick", "the search is short and can miss the lowest arrangement, and the barriers have no image lowering or band bending", "the k-mesh is shifted to leave out the zone's centre, so states at a band's very edge aren't sampled; a negative barrier means that the Fermi level lies in the band, and its size is rough", "VASP supplied the band edges' small steps from the k-mesh to the true extrema, and the spin–orbit shift", "the comparison with measurements above has no II–VI crystal; in a separate one, electron barriers on ZnS, ZnTe and CdTe were nearly 0.4 eV too low"], "caution": "Some of these results are doubtful; see the notes after them.", "electron_barrier_eV": 1.76, "hole_barrier_eV": 0.65, "hse06_band_gap_eV": 2.41, "interface_energy_J_per_m2": -0.3, "interface_energy_with_no_reservoir_J_per_m2": 0.39, "values_are": "means over the cells", "cells_without_a_result": 0, "barrier_standard_error_eV": 0.14, "barrier_standard_error_is": "from the 0.14 eV by which such a contact's cells usually scatter", "chemical_potentials_against_the_elements_eV": {"Be": -0.47, "Te": -0.47, "Sc": -0.58, "Ru": -0.58}, "cells": [{"contact_face": "(100)", "contact_strains_percent": [-0.9, -0.9], "area_angstrom2": 80.1, "formula": "Be40Ru32Sc40Te45", "electron_barrier_eV": 1.76, "hole_barrier_eV": 0.65, "interface_energy_J_per_m2": -0.3, "k_mesh": [4, 4, 1], "largest_force_eV_per_angstrom": 0.044, "relaxation_settled": true, "thickest_mixed_layer_angstrom": 0.0, "contact_atoms": 72, "contact_atoms_over_3.6_angstrom_from_the_semiconductors": 56, "structure_from_the_learned_potential": {"lattice_angstrom": [[4.002, 8.005, 0.0], [-8.005, 4.002, 0.0], [-4.08, -0.007, 40.323]], "species": ["Sc", "Sc", "Sc", "Sc", "Sc", "Sc", "Sc", "Sc", "Ru", "Ru", "Ru", "Ru", "Ru", "Ru", "Ru", "Ru", "Sc", "Sc", "Sc", "Sc", "Sc", "Sc", "Sc", "Sc", "Te", "Te", "Te", "Te", "Te", "Be", "Be", "Be", "Be", "Be", "Te", "Te", "Te", "Te", "Te", "Be", "Be", "Be", "Be", "Be", "Te", "Te", "Te", "Te", "Te", "Be", "Be", "Be", "Be", "Be", "Te", "Te", "Te", "Te", "Te", "Be", "Be", "Be", "Be", "Be", "Te", "Te", "Te", "Te", "Te", "Be", "Be", "Be", "Be", "Be", "Te", "Te", "Te", "Te", "Te", "Be", "Be", "Be", "Be", "Be", "Te", "Te", "Te", "Te", "Te", "Be", "Be", "Be", "Be", "Be", "Te", "Te", "Te", "Te", "Te", "Be", "Be", "Be", "Be", "Be", "Te", "Te", "Te", "Te", "Te", "Sc", "Sc", "Sc", "Sc", "Sc", "Sc", "Sc", "Sc", "Ru", "Ru", "Ru", "Ru", "Ru", "Ru", "Ru", "Ru", "Sc", "Sc", "Sc", "Sc", "Sc", "Sc", "Sc", "Sc", "Ru", "Ru", "Ru", "Ru", "Ru", "Ru", "Ru", "Ru", "Sc", "Sc", "Sc", "Sc", "Sc", "Sc", "Sc", "Sc", "Ru", "Ru", "Ru", "Ru", "Ru", "Ru", "Ru", "Ru"], "cartesian_positions_angstrom": [[-4.996, 6.012, -17.01], [-2.975, 10.0, -17.01], [-3.971, 3.009, -16.969], [0.004, 0.996, -16.97], [2.014, 5.017, -16.961], [-1.98, 6.994, -16.96], [-0.972, 4.0, -16.933], [1.005, 8.011, -16.931], [-5.99, 4.002, -15.311], [-3.99, 8.004, -15.316], [-2.943, 5.022, -15.301], [2.969, 6.985, -15.302], [1.0, 3.034, -15.292], [-0.976, 8.972, -15.288], [0.014, 6.004, -15.235], [-1.989, 2.001, -15.239], [-5.09, 6.057, -13.897], [-2.908, 9.961, -13.899], [-3.945, 3.165, -13.799], [-0.049, 0.847, -13.801], [2.109, 5.124, -13.73], [-2.1, 6.889, -13.732], [-0.826, 3.898, -13.686], [0.834, 8.117, -13.682], [0.002, 6.002, -11.559], [-4.063, 10.168, -11.323], [-3.937, 5.845, -11.323], [0.023, 9.849, -11.264], [-0.019, 2.158, -11.263], [-5.984, 6.04, -9.93], [-2.017, 9.97, -9.931], [-1.971, 5.972, -9.919], [1.975, 6.036, -9.92], [-1.998, 2.003, -9.845], [-6.001, 4.003, -8.52], [2.01, 4.03, -8.507], [-2.004, 7.977, -8.507], [-1.981, 4.012, -8.463], [1.985, 7.997, -8.464], [-4.0, 8.006, -7.081], [-4.012, 4.018, -7.082], [-3.99, 11.994, -7.083], [0.017, 4.005, -7.064], [-0.013, 8.005, -7.063], [-0.004, 10.014, -5.667], [-4.01, 6.009, -5.664], [-3.993, 10.001, -5.664], [0.006, 1.993, -5.667], [0.001, 6.004, -5.653], [2.001, 6.004, -4.245], [-2.001, 2.001, -4.245], [-2.001, 6.004, -4.245], [-2.001, 10.006, -4.245], [-6.004, 6.004, -4.245], [2.001, 8.005, -2.83], [-2.001, 4.002, -2.83], [-2.001, 8.005, -2.83], [-6.004, 4.002, -2.83], [-6.004, 8.005, -2.83], [-4.002, 8.005, -1.415], [0.0, 0.0, -1.415], [0.0, 4.002, -1.415], [0.0, 8.005, -1.415], [-4.002, 4.002, -1.415], [-4.002, 10.006, 0.0], [0.0, 2.001, 0.0], [0.0, 6.004, 0.0], [0.0, 10.006, 0.0], [-4.002, 6.004, 0.0], [-2.001, 6.004, 1.415], [-2.001, 10.006, 1.415], [-6.004, 6.004, 1.415], [2.001, 6.004, 1.415], [-2.001, 2.001, 1.415], [-2.001, 8.005, 2.83], [-6.004, 4.002, 2.83], [-6.004, 8.005, 2.83], [2.001, 8.005, 2.83], [-2.001, 4.002, 2.83], [0.0, 4.002, 4.245], [0.0, 8.005, 4.245], [-4.002, 4.002, 4.245], [-4.002, 8.005, 4.245], [4.002, 8.005, 4.245], [0.006, 6.007, 5.665], [-0.007, 9.997, 5.662], [-4.003, 6.003, 5.652], [-3.999, 10.013, 5.662], [-0.011, 1.996, 5.666], [-6.005, 5.989, 7.062], [-2.004, 6.019, 7.065], [-2.003, 10.005, 7.081], [2.011, 6.014, 7.082], [-2.019, 1.989, 7.084], [-6.001, 7.985, 8.462], [-2.016, 4.018, 8.463], [-2.031, 8.008, 8.507], [-5.978, 3.996, 8.503], [1.996, 8.002, 8.521], [-0.007, 3.997, 9.845], [-4.041, 7.974, 9.914], [-3.979, 4.03, 9.922], [-7.972, 3.982, 9.925], [-0.04, 8.024, 9.936], [0.145, 2.013, 11.264], [-0.159, 5.975, 11.264], [-4.137, 9.94, 11.312], [-3.832, 2.067, 11.33], [-4.021, 6.004, 11.552], [-1.933, 5.17, 13.682], [-6.152, 6.833, 13.685], [-4.931, 3.898, 13.726], [-3.164, 8.103, 13.735], [-1.204, 2.05, 13.791], [1.105, 5.949, 13.822], [-4.001, 11.089, 13.898], [-0.096, 8.914, 13.902], [-0.048, 3.994, 15.238], [-4.048, 5.996, 15.237], [-7.019, 5.008, 15.286], [-1.079, 6.988, 15.292], [-3.068, 3.04, 15.299], [-5.028, 8.957, 15.304], [-2.046, 10.002, 15.315], [1.955, 8.003, 15.317], [-2.047, 5.01, 16.93], [-6.059, 6.988, 16.93], [-5.041, 4.002, 16.955], [-3.064, 7.996, 16.96], [-1.057, 2.01, 16.966], [0.956, 5.986, 16.976], [-4.046, 11.012, 17.009], [-0.057, 8.992, 17.01], [-1.06, 6.989, 18.549], [-0.054, 3.994, 18.533], [-5.056, 8.992, 18.548], [-4.057, 5.996, 18.543], [-3.057, 3.0, 18.546], [1.948, 7.998, 18.558], [-7.053, 5.003, 18.546], [-2.055, 9.999, 18.558], [-2.06, 4.999, 20.152], [-1.06, 1.999, 20.15], [-6.06, 6.997, 20.153], [-5.058, 3.998, 20.166], [-0.061, 8.998, 20.17], [0.945, 5.994, 20.153], [-4.056, 11.003, 20.17], [-3.061, 7.998, 20.168], [-1.066, 6.995, 21.775], [-0.059, 3.994, 21.764], [-5.055, 8.992, 21.776], [-4.062, 5.996, 21.778], [-3.069, 2.998, 21.774], [1.942, 7.996, 21.767], [-7.058, 4.996, 21.776], [-2.061, 9.997, 21.79]]}, "structure_relaxed_in_r2scan": {"lattice_angstrom": [[4.002, 8.005, 0.0], [-8.005, 4.002, 0.0], [-4.069, -0.007, 40.297]], "species": ["Sc", "Sc", "Sc", "Sc", "Sc", "Sc", "Sc", "Sc", "Ru", "Ru", "Ru", "Ru", "Ru", "Ru", "Ru", "Ru", "Sc", "Sc", "Sc", "Sc", "Sc", "Sc", "Sc", "Sc", "Te", "Te", "Te", "Te", "Te", "Be", "Be", "Be", "Be", "Be", "Te", "Te", "Te", "Te", "Te", "Be", "Be", "Be", "Be", "Be", "Te", "Te", "Te", "Te", "Te", "Be", "Be", "Be", "Be", "Be", "Te", "Te", "Te", "Te", "Te", "Be", "Be", "Be", "Be", "Be", "Te", "Te", "Te", "Te", "Te", "Be", "Be", "Be", "Be", "Be", "Te", "Te", "Te", "Te", "Te", "Be", "Be", "Be", "Be", "Be", "Te", "Te", "Te", "Te", "Te", "Be", "Be", "Be", "Be", "Be", "Te", "Te", "Te", "Te", "Te", "Be", "Be", "Be", "Be", "Be", "Te", "Te", "Te", "Te", "Te", "Sc", "Sc", "Sc", "Sc", "Sc", "Sc", "Sc", "Sc", "Ru", "Ru", "Ru", "Ru", "Ru", "Ru", "Ru", "Ru", "Sc", "Sc", "Sc", "Sc", "Sc", "Sc", "Sc", "Sc", "Ru", "Ru", "Ru", "Ru", "Ru", "Ru", "Ru", "Ru", "Sc", "Sc", "Sc", "Sc", "Sc", "Sc", "Sc", "Sc", "Ru", "Ru", "Ru", "Ru", "Ru", "Ru", "Ru", "Ru"], "cartesian_positions_angstrom": [[-5.002, 6.018, -17.006], [-2.981, 9.994, -17.005], [-3.971, 3.009, -16.966], [-0.011, 0.996, -16.966], [2.004, 5.021, -16.947], [-1.983, 6.988, -16.947], [-0.973, 4.003, -16.919], [0.994, 8.007, -16.918], [-5.995, 4.004, -15.333], [-3.993, 8.006, -15.313], [-2.957, 5.024, -15.291], [2.976, 6.986, -15.29], [1.002, 3.024, -15.284], [-0.984, 8.986, -15.282], [0.009, 6.005, -15.219], [-1.992, 2.003, -15.237], [-5.088, 6.048, -13.894], [-2.902, 9.966, -13.892], [-3.962, 3.166, -13.802], [-0.027, 0.843, -13.803], [2.13, 5.116, -13.73], [-2.116, 6.895, -13.729], [-0.831, 3.865, -13.676], [0.844, 8.147, -13.673], [0.003, 6.004, -11.572], [-4.054, 10.124, -11.308], [-3.949, 5.892, -11.307], [0.021, 9.867, -11.259], [-0.021, 2.144, -11.258], [-5.995, 6.029, -9.915], [-2.009, 9.982, -9.915], [-1.979, 5.977, -9.919], [1.982, 6.033, -9.919], [-2.001, 2.003, -9.853], [-6.002, 4.003, -8.509], [2.003, 4.027, -8.507], [-2.001, 7.982, -8.507], [-1.983, 4.012, -8.47], [1.985, 7.998, -8.471], [-4.001, 8.005, -7.083], [-4.008, 4.017, -7.08], [-3.994, 11.994, -7.08], [0.013, 4.004, -7.066], [-0.01, 8.005, -7.066], [-0.002, 10.013, -5.662], [-4.008, 6.009, -5.661], [-3.995, 10.001, -5.661], [0.003, 1.995, -5.662], [0.0, 6.004, -5.653], [2.001, 6.004, -4.245], [-2.001, 2.001, -4.245], [-2.001, 6.004, -4.245], [-2.001, 10.006, -4.245], [-6.004, 6.004, -4.245], [2.001, 8.005, -2.83], [-2.001, 4.002, -2.83], [-2.001, 8.005, -2.83], [-6.004, 4.002, -2.83], [-6.004, 8.005, -2.83], [-4.002, 8.005, -1.415], [0.0, 0.0, -1.415], [0.0, 4.002, -1.415], [0.0, 8.005, -1.415], [-4.002, 4.002, -1.415], [-4.002, 10.006, 0.0], [0.0, 2.001, 0.0], [0.0, 6.004, 0.0], [0.0, 10.006, 0.0], [-4.002, 6.004, 0.0], [-2.001, 6.004, 1.415], [-2.001, 10.006, 1.415], [-6.004, 6.004, 1.415], [2.001, 6.004, 1.415], [-2.001, 2.001, 1.415], [-2.001, 8.005, 2.83], [-6.004, 4.002, 2.83], [-6.004, 8.005, 2.83], [2.001, 8.005, 2.83], [-2.001, 4.002, 2.83], [0.0, 4.002, 4.245], [0.0, 8.005, 4.245], [-4.002, 4.002, 4.245], [-4.002, 8.005, 4.245], [4.002, 8.005, 4.245], [0.003, 6.006, 5.662], [-0.008, 9.999, 5.661], [-4.005, 6.004, 5.654], [-4.001, 10.012, 5.662], [-0.01, 1.998, 5.663], [-6.006, 5.992, 7.067], [-2.004, 6.015, 7.067], [-2.005, 10.005, 7.083], [2.01, 6.01, 7.08], [-2.019, 1.993, 7.081], [-6.002, 7.988, 8.472], [-2.016, 4.019, 8.471], [-2.028, 8.005, 8.507], [-5.983, 4.001, 8.507], [1.995, 8.003, 8.511], [-0.008, 4.0, 9.854], [-4.035, 7.984, 9.918], [-3.98, 4.023, 9.922], [-7.985, 3.993, 9.913], [-0.03, 8.011, 9.92], [0.126, 2.018, 11.26], [-0.154, 5.978, 11.261], [-4.106, 9.953, 11.303], [-3.882, 2.054, 11.315], [-4.024, 6.005, 11.572], [-1.905, 5.163, 13.677], [-6.187, 6.842, 13.679], [-4.941, 3.877, 13.73], [-3.159, 8.122, 13.736], [-1.212, 2.031, 13.794], [1.108, 5.968, 13.819], [-4.011, 11.093, 13.895], [-0.091, 8.91, 13.896], [-0.051, 3.996, 15.241], [-4.052, 5.998, 15.223], [-7.034, 5.007, 15.283], [-1.072, 6.992, 15.29], [-3.07, 3.034, 15.291], [-5.033, 8.966, 15.296], [-2.05, 10.003, 15.316], [1.952, 8.003, 15.336], [-2.052, 5.015, 16.923], [-6.056, 6.982, 16.923], [-5.037, 4.006, 16.949], [-3.071, 7.992, 16.953], [-1.058, 2.017, 16.967], [0.955, 5.979, 16.975], [-4.04, 11.012, 17.01], [-0.065, 8.992, 17.01], [-1.056, 6.99, 18.545], [-0.053, 3.997, 18.53], [-5.052, 9.0, 18.544], [-4.056, 5.998, 18.54], [-3.058, 2.997, 18.542], [1.948, 8.0, 18.549], [-7.054, 5.007, 18.543], [-2.054, 10.001, 18.553], [-2.056, 5.0, 20.144], [-1.06, 2.001, 20.139], [-6.057, 6.995, 20.144], [-5.054, 3.998, 20.158], [-0.06, 8.995, 20.162], [0.952, 5.992, 20.142], [-4.051, 11.006, 20.162], [-3.059, 7.998, 20.16], [-1.056, 6.995, 21.76], [-0.055, 3.997, 21.75], [-5.049, 8.997, 21.759], [-4.058, 5.998, 21.763], [-3.066, 2.999, 21.758], [1.946, 7.999, 21.754], [-7.059, 5.001, 21.76], [-2.056, 10.0, 21.773]]}}], "notes_on_the_results": {"notes": ["in cell 1 the two interfaces together are rich in the semiconductor's anions, as the search could choose among a face's endings and add atoms; a real contact with fewer to draw on could have another barrier", "a negative interface energy may mean that the two crystals gain by reacting, or may come from where a free chemical potential was put in its range. The barrier is that of the arrangements found, and another search could give a different one", "the search could add or remove atoms at the chemical potentials given, as if from a reservoir, and the interface energy includes what that gained; had the two crystals been their only source, with pure elements left over, the same cells would give 0.39 J/m², or less if those elements reacted in turn"]}, "run_times": ["structure search with the learned potential PET-MAD, 3 runs (150 to 166 atoms): 651 to 866 s each on 16 vCPUs (AMD EPYC).", "r²SCAN relaxation in our DFT code (157 atoms): 239 s on 16 vCPUs (AMD EPYC).", "r²SCAN single point in our DFT code (157 atoms): 936 s on 60 vCPUs (Intel Xeon)."]}